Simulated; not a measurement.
{"material": "amorphous Nb₀.₇Hf₀.₃O₂.₀₁N₀.₂₂ on GaN", "family": "amorphous insulators on GaN and silicon carbide", "design": {"channel": "GaN", "host": "Nb", "guest": "Hf", "share": 0.3, "nitrogen": 0.1}, "what": "one periodic stack of amorphous Nb₀.₇Hf₀.₃O₂.₀₁N₀.₂₂ and GaN(0001), with two interfaces", "formula": "Ga120Hf10Nb23H18N129O73", "method": "Quenched from the melt with the learned potential PET-MAD, and partly relaxed in r²SCAN with the channel's inner planes held. The barriers use this stack's line-up, HSE06 edges for the channel, and dielectric-dependent PBE0 edges for the vibrating glass. The channel is two mirrored halves, whose backs are capped with hydrogen and face each other across a gap.", "check_against_measurements": {"summary": "Barriers for holes were compared with 18 photoemission values from three groups, mostly of simple oxides on GaN. A change of insulator within one group's values was 0.63 eV off, against 1.03 eV for predicting no change, but among the metal oxides alone it was hardly better than predicting no change. Barriers for electrons failed the same check (1.6 eV off, no better than no change), and oxynitrides, the interface's own dipole and the other properties are unchecked.", "properties": {"barrier for holes": {"bar": "missed, with an error in a change of 0.63 eV, where 0.5 was allowed and predicting no change gives 1.03", "least_change_taken_as_resolved": "0.65 eV"}}, "failed": {"barrier for electrons": "an error in a change of 1.63 eV, against a bar of 0.50 and 1.60 for predicting no change"}}, "known_limit": "Against 12 measured cases on GaN and SiC, ten of this method's conduction edges were within about 0.8 eV, as often high as low. MgO's was about 3 eV too low, and that of an oxide of Al and Ti 1.5 eV too high. So a change in the barrier for electrons between insulators was no better than predicting none.", "caveats": ["By our own rule, a cell is partly crystallised if its cations' strongest Bragg peak is over half a perfect crystal's. Glassy ones have 0.15 to 0.4 of it, and some lie between.", "The hybrid's gaps of these glasses can miss those of real films by about 2 eV either way. Silica's is 9.9 eV against a measured 8.9 (Afanas'ev and Stesmans, 2000), and MgO's barriers on GaN are 2.3 eV for holes and 0.1 for electrons, against a measured 1.2 and 2.8 (Supardan and colleagues, 2019)."], "quench_ps": 13.8, "partly_crystallised": false, "strongest_bragg_peak_of_the_cations": 0.248, "barriers_ev": {"electrons": 0.511, "holes": 0.775}, "r2scan_gap_at_one_k_point_ev": 1.782, "largest_force_left_ev_angstrom": 0.233, "structure_from_learned_potential": {"lattice_angstrom": [[9.567, 5.524, 0.0], [-9.567, 5.524, 0.0], [0.0, 0.0, 46.857]], "sites_fractional": [["Ga", 0.9953, 0.5013, 0.5986], ["Ga", 0.1626, 0.8289, 0.5967], ["Ga", 0.9939, 0.9957, 0.5958], ["Ga", 0.1613, 0.3296, 0.5988], ["Ga", 0.3243, 0.6622, 0.596], ["Ga", 0.3255, 0.1637, 0.599], ["Ga", 0.4963, 0.4985, 0.6002], ["Ga", 0.6614, 0.8294, 0.6005], ["Ga", 0.4955, 0.0015, 0.5995], ["Ga", 0.6667, 0.3305, 0.6018], ["Ga", 0.8199, 0.6566, 0.5966], ["Ga", 0.8228, 0.1595, 0.5984], ["N", 0.1603, 0.6633, 0.5835], ["N", 0.3285, 0.9985, 0.5849], ["N", 0.1617, 0.1647, 0.584], ["N", 0.327, 0.4949, 0.5848], ["N", 0.4953, 0.8335, 0.5863], ["N", 0.4975, 0.3309, 0.5877], ["N", 0.6566, 0.6648, 0.5841], ["N", 0.8257, 0.9941, 0.5848], ["N", 0.6595, 0.1647, 0.5848], ["N", 0.8285, 0.493, 0.5841], ["N", 0.9931, 0.8258, 0.5854], ["N", 0.9931, 0.3305, 0.587], ["Ga", 0.1656, 0.6659, 0.5424], ["Ga", 0.3337, 0.0004, 0.5433], ["Ga", 0.1669, 0.1671, 0.5429], ["Ga", 0.333, 0.4988, 0.5433], ["Ga", 0.5005, 0.8344, 0.5439], ["Ga", 0.5008, 0.3335, 0.5446], ["Ga", 0.6646, 0.6666, 0.5432], ["Ga", 0.8314, 0.9988, 0.5433], ["Ga", 0.6655, 0.1671, 0.5436], ["Ga", 0.8324, 0.4981, 0.5432], ["Ga", 0.999, 0.8319, 0.5431], ["Ga", 0.9991, 0.333, 0.544], ["N", 0.0, 0.5, 0.5297], ["N", 0.1667, 0.8333, 0.5297], ["N", 0.0, 0.0, 0.5297], ["N", 0.1667, 0.3333, 0.5297], ["N", 0.3333, 0.6667, 0.5297], ["N", 0.3333, 0.1667, 0.5297], ["N", 0.5, 0.5, 0.5297], ["N", 0.6667, 0.8333, 0.5297], ["N", 0.5, 0.0, 0.5297], ["N", 0.6667, 0.3333, 0.5297], ["N", 0.8333, 0.6667, 0.5297], ["N", 0.8333, 0.1667, 0.5297], ["Ga", 0.0, 0.5, 0.4879], ["Ga", 0.1667, 0.8333, 0.4879], ["Ga", 0.0, 0.0, 0.4879], ["Ga", 0.1667, 0.3333, 0.4879], ["Ga", 0.3333, 0.6667, 0.4879], ["Ga", 0.3333, 0.1667, 0.4879], ["Ga", 0.5, 0.5, 0.4879], ["Ga", 0.6667, 0.8333, 0.4879], ["Ga", 0.5, 0.0, 0.4879], ["Ga", 0.6667, 0.3333, 0.4879], ["Ga", 0.8333, 0.6667, 0.4879], ["Ga", 0.8333, 0.1667, 0.4879], ["N", 0.1667, 0.6667, 0.4743], ["N", 0.3333, 1.0, 0.4743], ["N", 0.1667, 0.1667, 0.4743], ["N", 0.3333, 0.5, 0.4743], ["N", 0.5, 0.8333, 0.4743], ["N", 0.5, 0.3333, 0.4743], ["N", 0.6667, 0.6667, 0.4743], ["N", 0.8333, 1.0, 0.4743], ["N", 0.6667, 0.1667, 0.4743], ["N", 0.8333, 0.5, 0.4743], ["N", 0.0, 0.8333, 0.4743], ["N", 1.0, 0.3333, 0.4743], ["Ga", 0.1667, 0.6667, 0.4325], ["Ga", 0.3333, 1.0, 0.4325], ["Ga", 0.1667, 0.1667, 0.4325], ["Ga", 0.3333, 0.5, 0.4325], ["Ga", 0.5, 0.8333, 0.4325], ["Ga", 0.5, 0.3333, 0.4325], ["Ga", 0.6667, 0.6667, 0.4325], ["Ga", 0.8333, 1.0, 0.4325], ["Ga", 0.6667, 0.1667, 0.4325], ["Ga", 0.8333, 0.5, 0.4325], ["Ga", 0.0, 0.8333, 0.4325], ["Ga", 1.0, 0.3333, 0.4325], ["N", 0.0, 0.5, 0.4188], ["N", 0.1667, 0.8333, 0.4188], ["N", 0.0, 0.0, 0.4188], ["N", 0.1667, 0.3333, 0.4188], ["N", 0.3333, 0.6667, 0.4188], ["N", 0.3333, 0.1667, 0.4188], ["N", 0.5, 0.5, 0.4188], ["N", 0.6667, 0.8333, 0.4188], ["N", 0.5, 0.0, 0.4188], ["N", 0.6667, 0.3333, 0.4188], ["N", 0.8333, 0.6667, 0.4188], ["N", 0.8333, 0.1667, 0.4188], ["Ga", 0.0, 0.5, 0.3771], ["Ga", 0.1667, 0.8333, 0.3771], ["Ga", 0.0, 0.0, 0.3771], ["Ga", 0.1667, 0.3333, 0.3771], ["Ga", 0.3333, 0.6667, 0.3771], ["Ga", 0.3333, 0.1667, 0.3771], ["Ga", 0.5, 0.5, 0.3771], ["Ga", 0.6667, 0.8333, 0.3771], ["Ga", 0.5, 0.0, 0.3771], ["Ga", 0.6667, 0.3333, 0.3771], ["Ga", 0.8333, 0.6667, 0.3771], ["Ga", 0.8333, 0.1667, 0.3771], ["N", 0.1667, 0.6667, 0.3634], ["N", 0.3333, 1.0, 0.3634], ["N", 0.1667, 0.1667, 0.3634], ["N", 0.3333, 0.5, 0.3634], ["N", 0.5, 0.8333, 0.3634], ["N", 0.5, 0.3333, 0.3634], ["N", 0.6667, 0.6667, 0.3634], ["N", 0.8333, 1.0, 0.3634], ["N", 0.6667, 0.1667, 0.3634], ["N", 0.8333, 0.5, 0.3634], ["N", 0.0, 0.8333, 0.3634], ["N", 1.0, 0.3333, 0.3634], ["H", 0.3333, 1.0, 0.3417], ["H", 0.1667, 0.1667, 0.3417], ["H", 0.3333, 0.5, 0.3417], ["H", 0.5, 0.8333, 0.3417], ["H", 0.6667, 0.6667, 0.3417], ["H", 0.6667, 0.1667, 0.3417], ["H", 0.8333, 0.5, 0.3417], ["H", 0.0, 0.8333, 0.3417], ["H", 1.0, 0.3333, 0.3417], ["Ga", 0.9985, 0.4993, 0.0002], ["Ga", 0.169, 0.835, 0.0026], ["Ga", 0.9994, 0.9992, 0.9985], ["Ga", 0.1662, 0.3353, 0.9989], ["Ga", 0.3325, 0.668, 0.9993], ["Ga", 0.3373, 0.1645, 0.9976], ["Ga", 0.4978, 0.5001, 0.0003], ["Ga", 0.6657, 0.8321, 0.0013], ["Ga", 0.5056, 0.0029, 0.0007], ["Ga", 0.6682, 0.3346, 0.9971], ["Ga", 0.8362, 0.6675, 0.0029], ["Ga", 0.8334, 0.1694, 0.9999], ["N", 0.1659, 0.6651, 0.014], ["N", 0.337, 0.0013, 0.0144], ["N", 0.1687, 0.1668, 0.011], ["N", 0.3314, 0.5011, 0.0137], ["N", 0.4994, 0.8319, 0.0136], ["N", 0.5013, 0.3341, 0.0123], ["N", 0.6658, 0.6646, 0.0144], ["N", 0.8337, 0.0013, 0.0131], ["N", 0.6707, 0.1732, 0.0141], ["N", 0.8314, 0.4981, 0.0141], ["N", 0.0026, 0.837, 0.0145], ["N", 0.0019, 0.3345, 0.0141], ["Ga", 0.1666, 0.6658, 0.0555], ["Ga", 0.3345, 0.0011, 0.0555], ["Ga", 0.1674, 0.1668, 0.0541], ["Ga", 0.3327, 0.5001, 0.0552], ["Ga", 0.4995, 0.833, 0.0554], ["Ga", 0.5007, 0.3331, 0.0544], ["Ga", 0.6659, 0.6659, 0.0558], ["Ga", 0.8339, 0.0008, 0.055], ["Ga", 0.6678, 0.1685, 0.0552], ["Ga", 0.8325, 0.4984, 0.0554], ["Ga", 0.0006, 0.8345, 0.0559], ["Ga", 0.0006, 0.3336, 0.0553], ["N", 0.0, 0.5, 0.0691], ["N", 0.1667, 0.8333, 0.0691], ["N", 0.0, 0.0, 0.0691], ["N", 0.1667, 0.3333, 0.0691], ["N", 0.3333, 0.6667, 0.0691], ["N", 0.3333, 0.1667, 0.0691], ["N", 0.5, 0.5, 0.0691], ["N", 0.6667, 0.8333, 0.0691], ["N", 0.5, 0.0, 0.0691], ["N", 0.6667, 0.3333, 0.0691], ["N", 0.8333, 0.6667, 0.0691], ["N", 0.8333, 0.1667, 0.0691], ["Ga", 0.0, 0.5, 0.1109], ["Ga", 0.1667, 0.8333, 0.1109], ["Ga", 0.0, 0.0, 0.1109], ["Ga", 0.1667, 0.3333, 0.1109], ["Ga", 0.3333, 0.6667, 0.1109], ["Ga", 0.3333, 0.1667, 0.1109], ["Ga", 0.5, 0.5, 0.1109], ["Ga", 0.6667, 0.8333, 0.1109], ["Ga", 0.5, 0.0, 0.1109], ["Ga", 0.6667, 0.3333, 0.1109], ["Ga", 0.8333, 0.6667, 0.1109], ["Ga", 0.8333, 0.1667, 0.1109], ["N", 0.1667, 0.6667, 0.1245], ["N", 0.3333, 1.0, 0.1245], ["N", 0.1667, 0.1667, 0.1245], ["N", 0.3333, 0.5, 0.1245], ["N", 0.5, 0.8333, 0.1245], ["N", 0.5, 0.3333, 0.1245], ["N", 0.6667, 0.6667, 0.1245], ["N", 0.8333, 1.0, 0.1245], ["N", 0.6667, 0.1667, 0.1245], ["N", 0.8333, 0.5, 0.1245], ["N", 0.0, 0.8333, 0.1245], ["N", 1.0, 0.3333, 0.1245], ["Ga", 0.1667, 0.6667, 0.1663], ["Ga", 0.3333, 1.0, 0.1663], ["Ga", 0.1667, 0.1667, 0.1663], ["Ga", 0.3333, 0.5, 0.1663], ["Ga", 0.5, 0.8333, 0.1663], ["Ga", 0.5, 0.3333, 0.1663], ["Ga", 0.6667, 0.6667, 0.1663], ["Ga", 0.8333, 1.0, 0.1663], ["Ga", 0.6667, 0.1667, 0.1663], ["Ga", 0.8333, 0.5, 0.1663], ["Ga", 0.0, 0.8333, 0.1663], ["Ga", 1.0, 0.3333, 0.1663], ["N", 0.0, 0.5, 0.1799], ["N", 0.1667, 0.8333, 0.1799], ["N", 0.0, 0.0, 0.1799], ["N", 0.1667, 0.3333, 0.1799], ["N", 0.3333, 0.6667, 0.1799], ["N", 0.3333, 0.1667, 0.1799], ["N", 0.5, 0.5, 0.1799], ["N", 0.6667, 0.8333, 0.1799], ["N", 0.5, 0.0, 0.1799], ["N", 0.6667, 0.3333, 0.1799], ["N", 0.8333, 0.6667, 0.1799], ["N", 0.8333, 0.1667, 0.1799], ["Ga", 0.0, 0.5, 0.2217], ["Ga", 0.1667, 0.8333, 0.2217], ["Ga", 0.0, 0.0, 0.2217], ["Ga", 0.1667, 0.3333, 0.2217], ["Ga", 0.3333, 0.6667, 0.2217], ["Ga", 0.3333, 0.1667, 0.2217], ["Ga", 0.5, 0.5, 0.2217], ["Ga", 0.6667, 0.8333, 0.2217], ["Ga", 0.5, 0.0, 0.2217], ["Ga", 0.6667, 0.3333, 0.2217], ["Ga", 0.8333, 0.6667, 0.2217], ["Ga", 0.8333, 0.1667, 0.2217], ["N", 0.1667, 0.6667, 0.2354], ["N", 0.3333, 1.0, 0.2354], ["N", 0.1667, 0.1667, 0.2354], ["N", 0.3333, 0.5, 0.2354], ["N", 0.5, 0.8333, 0.2354], ["N", 0.5, 0.3333, 0.2354], ["N", 0.6667, 0.6667, 0.2354], ["N", 0.8333, 1.0, 0.2354], ["N", 0.6667, 0.1667, 0.2354], ["N", 0.8333, 0.5, 0.2354], ["N", 0.0, 0.8333, 0.2354], ["N", 1.0, 0.3333, 0.2354], ["H", 0.3333, 1.0, 0.2571], ["H", 0.1667, 0.1667, 0.2571], ["H", 0.3333, 0.5, 0.2571], ["H", 0.5, 0.8333, 0.2571], ["H", 0.6667, 0.6667, 0.2571], ["H", 0.6667, 0.1667, 0.2571], ["H", 0.8333, 0.5, 0.2571], ["H", 0.0, 0.8333, 0.2571], ["H", 1.0, 0.3333, 0.2571], ["O", 0.9768, 0.4939, 0.9611], ["O", 0.6339, 0.6374, 0.7542], ["O", 0.545, 0.6775, 0.8101], ["O", 0.5531, 0.0303, 0.9636], ["O", 0.0813, 0.8529, 0.8288], ["Nb", 0.07, 0.5622, 0.8848], ["O", 0.9433, 0.015, 0.6848], ["O", 0.0042, 0.5479, 0.6379], ["N", 0.2793, 0.1277, 0.639], ["O", 0.784, 0.9881, 0.7903], ["O", 0.8209, 0.2767, 0.7908], ["O", 0.1685, 0.8105, 0.6896], ["O", 0.8663, 0.1999, 0.9614], ["Hf", 0.9806, 0.7316, 0.7134], ["N", 0.8279, 0.2592, 0.8525], ["Hf", 0.7215, 0.8569, 0.8274], ["Nb", 0.3078, 0.3591, 0.7499], ["O", 0.9895, 0.9931, 0.6353], ["O", 0.8489, 0.6729, 0.9634], ["O", 0.6024, 0.8491, 0.7441], ["O", 0.3606, 0.7319, 0.6839], ["N", 0.3707, 0.9257, 0.9159], ["O", 0.4123, 0.3984, 0.7829], ["Hf", 0.6443, 0.686, 0.8856], ["O", 0.1397, 0.2891, 0.6382], ["Nb", 0.9592, 0.3741, 0.8273], ["Nb", 0.3163, 0.9681, 0.7255], ["O", 0.8735, 0.2518, 0.6791], ["O", 0.8033, 0.7723, 0.7944], ["Hf", 0.4315, 0.7178, 0.7231], ["O", 0.7481, 0.6293, 0.9147], ["O", 0.1972, 0.061, 0.6895], ["N", 0.9623, 0.3543, 0.7427], ["O", 0.1621, 0.3602, 0.9591], ["O", 0.9534, 0.5345, 0.8046], ["Nb", 0.4486, 0.8854, 0.8784], ["O", 0.903, 0.4174, 0.9088], ["O", 0.56, 0.6811, 0.6938], ["O", 0.4383, 0.1317, 0.7415], ["N", 0.632, 0.7878, 0.641], ["O", 0.6676, 0.968, 0.6854], ["O", 0.4239, 0.0215, 0.691], ["Nb", 0.595, 0.5637, 0.7916], ["Hf", 0.7977, 0.5027, 0.6616], ["O", 0.1596, 0.4932, 0.6826], ["O", 0.6584, 0.2227, 0.7006], ["Hf", 0.8992, 0.6727, 0.8282], ["O", 0.1662, 0.5147, 0.9179], ["O", 0.5283, 0.4855, 0.8681], ["O", 0.4104, 0.3375, 0.7228], ["N", 0.9636, 0.2087, 0.9049], ["O", 0.3254, 0.6704, 0.9587], ["O", 0.2977, 0.6457, 0.6355], ["Nb", 0.5876, 0.3181, 0.721], ["O", 0.8511, 0.0196, 0.8507], ["Nb", 0.6662, 0.1109, 0.6672], ["Nb", 0.877, 0.4484, 0.7654], ["Nb", 0.0145, 0.3456, 0.7036], ["O", 0.6291, 0.0465, 0.8937], ["Nb", 0.0358, 0.0409, 0.7223], ["O", 0.294, 0.1712, 0.8563], ["O", 0.7479, 0.5869, 0.6313], ["O", 0.7058, 0.5154, 0.8121], ["O", 0.9717, 0.9633, 0.9592], ["O", 0.8631, 0.72, 0.6781], ["O", 0.9715, 0.6286, 0.7482], ["O", 0.5126, 0.2535, 0.9016], ["O", 0.2572, 0.7141, 0.8825], ["Nb", 0.2984, 0.9891, 0.6592], ["Nb", 0.2337, 0.7589, 0.9338], ["O", 0.3099, 0.5246, 0.7392], ["Nb", 0.1549, 0.6483, 0.666], ["Hf", 0.8352, 0.5183, 0.9364], ["Nb", 0.1169, 0.1363, 0.6586], ["O", 0.6982, 0.3161, 0.6409], ["O", 0.6758, 0.8066, 0.9624], ["Nb", 0.9934, 0.3272, 0.9356], ["O", 0.4596, 0.5044, 0.9617], ["N", 0.87, 0.8397, 0.7259], ["Hf", 0.9235, 0.1879, 0.7749], ["O", 0.5752, 0.812, 0.861], ["O", 0.1255, 0.9278, 0.7355], ["O", 0.312, 0.3579, 0.9099], ["O", 0.368, 0.1513, 0.9598], ["O", 0.1117, 0.2419, 0.7017], ["N", 0.6988, 0.3994, 0.7525], ["O", 0.0503, 0.686, 0.9162], ["Nb", 0.2668, 0.0091, 0.8335], ["O", 0.4724, 0.6455, 0.9098], ["O", 0.8826, 0.0545, 0.7406], ["Nb", 0.815, 0.1195, 0.8787], ["Nb", 0.3434, 0.5159, 0.9351], ["O", 0.1923, 0.8233, 0.6369], ["Nb", 0.8179, 0.8172, 0.9413], ["Nb", 0.4624, 0.6533, 0.6565], ["O", 0.9717, 0.5586, 0.6906], ["Nb", 0.7584, 0.8465, 0.7583], ["O", 0.1896, 0.8322, 0.9637], ["O", 0.676, 0.3468, 0.9562], ["O", 0.6578, 0.458, 0.6927], ["O", 0.4794, 0.0244, 0.6402], ["O", 0.3186, 0.0685, 0.7993], ["O", 0.1095, 0.4762, 0.8535], ["Hf", 0.7617, 0.8294, 0.6792], ["O", 0.1329, 0.1903, 0.7551], ["O", 0.7799, 0.8736, 0.9062], ["N", 0.4024, 0.9602, 0.8491], ["O", 0.3388, 0.8244, 0.7388], ["Hf", 0.497, 0.1261, 0.937], ["O", 0.7578, 0.1, 0.6349], ["O", 0.7778, 0.7366, 0.8504], ["Nb", 0.4073, 0.3127, 0.8831], ["O", 0.0469, 0.2857, 0.8076], ["O", 0.9468, 0.5936, 0.8611], ["O", 0.4441, 0.4955, 0.6386]]}, "structure_after_r2scan": {"lattice_angstrom": [[9.567, 5.524, 0.0], [-9.567, 5.524, 0.0], [0.0, 0.0, 46.857]], "sites_fractional": [["Ga", 0.0016, 0.5044, 0.5998], ["Ga", 0.168, 0.8318, 0.5978], ["Ga", 0.9958, 0.9958, 0.597], ["Ga", 0.1618, 0.3282, 0.5989], ["Ga", 0.3312, 0.666, 0.5962], ["Ga", 0.3265, 0.1641, 0.6], ["Ga", 0.4969, 0.4981, 0.5991], ["Ga", 0.6661, 0.8331, 0.5981], ["Ga", 0.4999, 0.0053, 0.5996], ["Ga", 0.6716, 0.3336, 0.6015], ["Ga", 0.8283, 0.6641, 0.598], ["Ga", 0.8274, 0.1626, 0.5984], ["N", 0.1657, 0.6662, 0.5841], ["N", 0.3321, 0.001, 0.585], ["N", 0.1627, 0.1637, 0.5843], ["N", 0.3283, 0.4955, 0.585], ["N", 0.4993, 0.8372, 0.5855], ["N", 0.4996, 0.3306, 0.5876], ["N", 0.6626, 0.6632, 0.5842], ["N", 0.8318, 0.9984, 0.5841], ["N", 0.6638, 0.1681, 0.5847], ["N", 0.8342, 0.5002, 0.5855], ["N", 0.9994, 0.8297, 0.5853], ["N", 0.9963, 0.3336, 0.5867], ["Ga", 0.1659, 0.6664, 0.5428], ["Ga", 0.3337, 0.0006, 0.5435], ["Ga", 0.1667, 0.1665, 0.5431], ["Ga", 0.3327, 0.4988, 0.5433], ["Ga", 0.5005, 0.8351, 0.5435], ["Ga", 0.5005, 0.3327, 0.5446], ["Ga", 0.666, 0.666, 0.5431], ["Ga", 0.8329, 0.9999, 0.543], ["Ga", 0.6658, 0.1672, 0.5435], ["Ga", 0.8332, 0.4996, 0.5438], ["Ga", 1.0, 0.8326, 0.5433], ["Ga", 0.9994, 0.3337, 0.5441], ["N", 0.0, 0.5, 0.5297], ["N", 0.1667, 0.8333, 0.5297], ["N", 0.0, 0.0, 0.5297], ["N", 0.1667, 0.3333, 0.5297], ["N", 0.3333, 0.6667, 0.5297], ["N", 0.3333, 0.1667, 0.5297], ["N", 0.5, 0.5, 0.5297], ["N", 0.6667, 0.8333, 0.5297], ["N", 0.5, 0.0, 0.5297], ["N", 0.6667, 0.3333, 0.5297], ["N", 0.8333, 0.6667, 0.5297], ["N", 0.8333, 0.1667, 0.5297], ["Ga", 0.0, 0.5, 0.4879], ["Ga", 0.1667, 0.8333, 0.4879], ["Ga", 0.0, 0.0, 0.4879], ["Ga", 0.1667, 0.3333, 0.4879], ["Ga", 0.3333, 0.6667, 0.4879], ["Ga", 0.3333, 0.1667, 0.4879], ["Ga", 0.5, 0.5, 0.4879], ["Ga", 0.6667, 0.8333, 0.4879], ["Ga", 0.5, 0.0, 0.4879], ["Ga", 0.6667, 0.3333, 0.4879], ["Ga", 0.8333, 0.6667, 0.4879], ["Ga", 0.8333, 0.1667, 0.4879], ["N", 0.1667, 0.6667, 0.4743], ["N", 0.3333, 1.0, 0.4743], ["N", 0.1667, 0.1667, 0.4743], ["N", 0.3333, 0.5, 0.4743], ["N", 0.5, 0.8333, 0.4743], ["N", 0.5, 0.3333, 0.4743], ["N", 0.6667, 0.6667, 0.4743], ["N", 0.8333, 1.0, 0.4743], ["N", 0.6667, 0.1667, 0.4743], ["N", 0.8333, 0.5, 0.4743], ["N", 0.0, 0.8333, 0.4743], ["N", 1.0, 0.3333, 0.4743], ["Ga", 0.1667, 0.6667, 0.4325], ["Ga", 0.3333, 1.0, 0.4325], ["Ga", 0.1667, 0.1667, 0.4325], ["Ga", 0.3333, 0.5, 0.4325], ["Ga", 0.5, 0.8333, 0.4325], ["Ga", 0.5, 0.3333, 0.4325], ["Ga", 0.6667, 0.6667, 0.4325], ["Ga", 0.8333, 1.0, 0.4325], ["Ga", 0.6667, 0.1667, 0.4325], ["Ga", 0.8333, 0.5, 0.4325], ["Ga", 0.0, 0.8333, 0.4325], ["Ga", 1.0, 0.3333, 0.4325], ["N", 0.0, 0.5, 0.4188], ["N", 0.1667, 0.8333, 0.4188], ["N", 0.0, 0.0, 0.4188], ["N", 0.1667, 0.3333, 0.4188], ["N", 0.3333, 0.6667, 0.4188], ["N", 0.3333, 0.1667, 0.4188], ["N", 0.5, 0.5, 0.4188], ["N", 0.6667, 0.8333, 0.4188], ["N", 0.5, 0.0, 0.4188], ["N", 0.6667, 0.3333, 0.4188], ["N", 0.8333, 0.6667, 0.4188], ["N", 0.8333, 0.1667, 0.4188], ["Ga", 0.0, 0.5, 0.3771], ["Ga", 0.1667, 0.8333, 0.3771], ["Ga", 0.0, 0.0, 0.3771], ["Ga", 0.1667, 0.3333, 0.3771], ["Ga", 0.3333, 0.6667, 0.3771], ["Ga", 0.3333, 0.1667, 0.3771], ["Ga", 0.5, 0.5, 0.3771], ["Ga", 0.6667, 0.8333, 0.3771], ["Ga", 0.5, 0.0, 0.3771], ["Ga", 0.6667, 0.3333, 0.3771], ["Ga", 0.8333, 0.6667, 0.3771], ["Ga", 0.8333, 0.1667, 0.3771], ["N", 0.1667, 0.6667, 0.3634], ["N", 0.3333, 1.0, 0.3634], ["N", 0.1667, 0.1667, 0.3634], ["N", 0.3333, 0.5, 0.3634], ["N", 0.5, 0.8333, 0.3634], ["N", 0.5, 0.3333, 0.3634], ["N", 0.6667, 0.6667, 0.3634], ["N", 0.8333, 1.0, 0.3634], ["N", 0.6667, 0.1667, 0.3634], ["N", 0.8333, 0.5, 0.3634], ["N", 0.0, 0.8333, 0.3634], ["N", 1.0, 0.3333, 0.3634], ["H", 0.3333, 1.0, 0.3417], ["H", 0.1667, 0.1667, 0.3417], ["H", 0.3333, 0.5, 0.3417], ["H", 0.5, 0.8333, 0.3417], ["H", 0.6667, 0.6667, 0.3417], ["H", 0.6667, 0.1667, 0.3417], ["H", 0.8333, 0.5, 0.3417], ["H", 0.0, 0.8333, 0.3417], ["H", 1.0, 0.3333, 0.3417], ["Ga", 0.9998, 0.4998, 0.0004], ["Ga", 0.1705, 0.8353, 0.0026], ["Ga", 0.0009, 0.9999, 0.9988], ["Ga", 0.1676, 0.3358, 0.999], ["Ga", 0.3339, 0.6681, 0.9994], ["Ga", 0.3394, 0.1646, 0.9975], ["Ga", 0.4988, 0.5002, 0.0003], ["Ga", 0.6673, 0.8328, 0.0012], ["Ga", 0.5072, 0.0039, 0.0008], ["Ga", 0.6699, 0.3358, 0.9972], ["Ga", 0.8374, 0.6683, 0.0027], ["Ga", 0.8341, 0.17, 0.0004], ["N", 0.1676, 0.6654, 0.014], ["N", 0.3384, 0.0016, 0.0144], ["N", 0.1705, 0.1675, 0.011], ["N", 0.3328, 0.5016, 0.0137], ["N", 0.5009, 0.8324, 0.0135], ["N", 0.5027, 0.3346, 0.0123], ["N", 0.6671, 0.6652, 0.0142], ["N", 0.835, 0.0019, 0.0132], ["N", 0.672, 0.1745, 0.0143], ["N", 0.8332, 0.4994, 0.014], ["N", 0.0041, 0.8375, 0.0145], ["N", 0.0034, 0.3352, 0.0142], ["Ga", 0.1668, 0.6659, 0.0555], ["Ga", 0.3346, 0.0011, 0.0555], ["Ga", 0.1677, 0.167, 0.0541], ["Ga", 0.3328, 0.5002, 0.0551], ["Ga", 0.4996, 0.8331, 0.0553], ["Ga", 0.5009, 0.3332, 0.0544], ["Ga", 0.6661, 0.6659, 0.0556], ["Ga", 0.8339, 0.0007, 0.0551], ["Ga", 0.6678, 0.1687, 0.0553], ["Ga", 0.8326, 0.4986, 0.0554], ["Ga", 0.0007, 0.8345, 0.0558], ["Ga", 0.0008, 0.3338, 0.0553], ["N", 0.0, 0.5, 0.0691], ["N", 0.1667, 0.8333, 0.0691], ["N", 0.0, 0.0, 0.0691], ["N", 0.1667, 0.3333, 0.0691], ["N", 0.3333, 0.6667, 0.0691], ["N", 0.3333, 0.1667, 0.0691], ["N", 0.5, 0.5, 0.0691], ["N", 0.6667, 0.8333, 0.0691], ["N", 0.5, 0.0, 0.0691], ["N", 0.6667, 0.3333, 0.0691], ["N", 0.8333, 0.6667, 0.0691], ["N", 0.8333, 0.1667, 0.0691], ["Ga", 0.0, 0.5, 0.1109], ["Ga", 0.1667, 0.8333, 0.1109], ["Ga", 0.0, 0.0, 0.1109], ["Ga", 0.1667, 0.3333, 0.1109], ["Ga", 0.3333, 0.6667, 0.1109], ["Ga", 0.3333, 0.1667, 0.1109], ["Ga", 0.5, 0.5, 0.1109], ["Ga", 0.6667, 0.8333, 0.1109], ["Ga", 0.5, 0.0, 0.1109], ["Ga", 0.6667, 0.3333, 0.1109], ["Ga", 0.8333, 0.6667, 0.1109], ["Ga", 0.8333, 0.1667, 0.1109], ["N", 0.1667, 0.6667, 0.1245], ["N", 0.3333, 1.0, 0.1245], ["N", 0.1667, 0.1667, 0.1245], ["N", 0.3333, 0.5, 0.1245], ["N", 0.5, 0.8333, 0.1245], ["N", 0.5, 0.3333, 0.1245], ["N", 0.6667, 0.6667, 0.1245], ["N", 0.8333, 1.0, 0.1245], ["N", 0.6667, 0.1667, 0.1245], ["N", 0.8333, 0.5, 0.1245], ["N", 0.0, 0.8333, 0.1245], ["N", 1.0, 0.3333, 0.1245], ["Ga", 0.1667, 0.6667, 0.1663], ["Ga", 0.3333, 1.0, 0.1663], ["Ga", 0.1667, 0.1667, 0.1663], ["Ga", 0.3333, 0.5, 0.1663], ["Ga", 0.5, 0.8333, 0.1663], ["Ga", 0.5, 0.3333, 0.1663], ["Ga", 0.6667, 0.6667, 0.1663], ["Ga", 0.8333, 1.0, 0.1663], ["Ga", 0.6667, 0.1667, 0.1663], ["Ga", 0.8333, 0.5, 0.1663], ["Ga", 0.0, 0.8333, 0.1663], ["Ga", 1.0, 0.3333, 0.1663], ["N", 0.0, 0.5, 0.1799], ["N", 0.1667, 0.8333, 0.1799], ["N", 0.0, 0.0, 0.1799], ["N", 0.1667, 0.3333, 0.1799], ["N", 0.3333, 0.6667, 0.1799], ["N", 0.3333, 0.1667, 0.1799], ["N", 0.5, 0.5, 0.1799], ["N", 0.6667, 0.8333, 0.1799], ["N", 0.5, 0.0, 0.1799], ["N", 0.6667, 0.3333, 0.1799], ["N", 0.8333, 0.6667, 0.1799], ["N", 0.8333, 0.1667, 0.1799], ["Ga", 0.0, 0.5, 0.2217], ["Ga", 0.1667, 0.8333, 0.2217], ["Ga", 0.0, 0.0, 0.2217], ["Ga", 0.1667, 0.3333, 0.2217], ["Ga", 0.3333, 0.6667, 0.2217], ["Ga", 0.3333, 0.1667, 0.2217], ["Ga", 0.5, 0.5, 0.2217], ["Ga", 0.6667, 0.8333, 0.2217], ["Ga", 0.5, 0.0, 0.2217], ["Ga", 0.6667, 0.3333, 0.2217], ["Ga", 0.8333, 0.6667, 0.2217], ["Ga", 0.8333, 0.1667, 0.2217], ["N", 0.1667, 0.6667, 0.2354], ["N", 0.3333, 1.0, 0.2354], ["N", 0.1667, 0.1667, 0.2354], ["N", 0.3333, 0.5, 0.2354], ["N", 0.5, 0.8333, 0.2354], ["N", 0.5, 0.3333, 0.2354], ["N", 0.6667, 0.6667, 0.2354], ["N", 0.8333, 1.0, 0.2354], ["N", 0.6667, 0.1667, 0.2354], ["N", 0.8333, 0.5, 0.2354], ["N", 0.0, 0.8333, 0.2354], ["N", 1.0, 0.3333, 0.2354], ["H", 0.3333, 1.0, 0.2571], ["H", 0.1667, 0.1667, 0.2571], ["H", 0.3333, 0.5, 0.2571], ["H", 0.5, 0.8333, 0.2571], ["H", 0.6667, 0.6667, 0.2571], ["H", 0.6667, 0.1667, 0.2571], ["H", 0.8333, 0.5, 0.2571], ["H", 0.0, 0.8333, 0.2571], ["H", 1.0, 0.3333, 0.2571], ["O", 0.9807, 0.4948, 0.9613], ["O", 0.6342, 0.6595, 0.7527], ["O", 0.5572, 0.6725, 0.8122], ["O", 0.5592, 0.0311, 0.9639], ["O", 0.087, 0.8477, 0.829], ["Nb", 0.0733, 0.5592, 0.885], ["O", 0.9434, 0.9897, 0.6876], ["O", 0.029, 0.55, 0.6392], ["N", 0.2764, 0.1289, 0.6399], ["O", 0.8133, 0.9887, 0.7902], ["O", 0.8421, 0.2729, 0.7891], ["O", 0.2147, 0.802, 0.6904], ["O", 0.8681, 0.2017, 0.962], ["Hf", 0.0457, 0.7385, 0.7184], ["N", 0.8303, 0.2339, 0.8528], ["Hf", 0.741, 0.8603, 0.828], ["Nb", 0.3383, 0.3576, 0.7473], ["O", 0.9734, 0.9713, 0.6369], ["O", 0.8532, 0.675, 0.9633], ["O", 0.6654, 0.8877, 0.7388], ["O", 0.3951, 0.7159, 0.6861], ["N", 0.374, 0.923, 0.9165], ["O", 0.4382, 0.4028, 0.7806], ["Hf", 0.6491, 0.6854, 0.8855], ["O", 0.1272, 0.2707, 0.6369], ["Nb", 0.9593, 0.3521, 0.828], ["Nb", 0.3886, 0.9821, 0.7297], ["O", 0.8929, 0.2448, 0.6785], ["O", 0.8122, 0.7614, 0.7942], ["Hf", 0.4992, 0.7227, 0.7232], ["O", 0.7539, 0.6341, 0.9145], ["O", 0.1851, 0.0354, 0.688], ["N", 0.9923, 0.3531, 0.7422], ["O", 0.1641, 0.3594, 0.9593], ["O", 0.9556, 0.5227, 0.8066], ["Nb", 0.4536, 0.8836, 0.8793], ["O", 0.9068, 0.4157, 0.9091], ["O", 0.6229, 0.6988, 0.6894], ["O", 0.5154, 0.1416, 0.7461], ["N", 0.6546, 0.8006, 0.6376], ["O", 0.6396, 0.9675, 0.6844], ["O", 0.443, 0.0566, 0.6917], ["Nb", 0.6133, 0.5721, 0.7917], ["Hf", 0.8416, 0.5198, 0.6639], ["O", 0.1893, 0.483, 0.6795], ["O", 0.6992, 0.2395, 0.7015], ["Hf", 0.9068, 0.6661, 0.8292], ["O", 0.1693, 0.5133, 0.9185], ["O", 0.5321, 0.4851, 0.869], ["O", 0.4366, 0.3157, 0.7219], ["N", 0.9605, 0.2018, 0.9059], ["O", 0.3292, 0.668, 0.9589], ["O", 0.3285, 0.6641, 0.6359], ["Nb", 0.6275, 0.3321, 0.7213], ["O", 0.8748, 0.0132, 0.8518], ["Nb", 0.6755, 0.1194, 0.6671], ["Nb", 0.9127, 0.4538, 0.7661], ["Nb", 0.0337, 0.3479, 0.7022], ["O", 0.6311, 0.0426, 0.8956], ["Nb", 0.0681, 0.0316, 0.7238], ["O", 0.3015, 0.1692, 0.8558], ["O", 0.8176, 0.6575, 0.6378], ["O", 0.7065, 0.5117, 0.814], ["O", 0.9744, 0.9652, 0.9595], ["O", 0.9123, 0.7167, 0.6862], ["O", 0.0443, 0.6339, 0.7517], ["O", 0.5158, 0.2541, 0.9021], ["O", 0.2622, 0.7114, 0.8831], ["Nb", 0.3077, 0.9959, 0.6601], ["Nb", 0.2365, 0.7555, 0.9341], ["O", 0.3479, 0.5221, 0.7352], ["Nb", 0.1932, 0.644, 0.6671], ["Hf", 0.8405, 0.5208, 0.9362], ["Nb", 0.1091, 0.1287, 0.6604], ["O", 0.7223, 0.3489, 0.6396], ["O", 0.6805, 0.8067, 0.9623], ["Nb", 0.9945, 0.3265, 0.9362], ["O", 0.4612, 0.501, 0.9616], ["N", 0.9436, 0.8457, 0.7364], ["Hf", 0.9517, 0.1892, 0.774], ["O", 0.5957, 0.825, 0.8609], ["O", 0.202, 0.9451, 0.7355], ["O", 0.314, 0.3561, 0.9097], ["O", 0.3745, 0.149, 0.9599], ["O", 0.1263, 0.2342, 0.6986], ["N", 0.7485, 0.4374, 0.7512], ["O", 0.053, 0.6839, 0.9166], ["Nb", 0.2724, 0.006, 0.8333], ["O", 0.4761, 0.6463, 0.9096], ["O", 0.9203, 0.057, 0.7402], ["Nb", 0.8147, 0.0929, 0.8808], ["Nb", 0.3464, 0.5129, 0.9347], ["O", 0.2019, 0.8325, 0.6376], ["Nb", 0.8232, 0.8204, 0.9411], ["Nb", 0.4988, 0.6662, 0.6564], ["O", 0.0079, 0.5454, 0.6935], ["Nb", 0.7955, 0.8578, 0.758], ["O", 0.1934, 0.8293, 0.964], ["O", 0.6834, 0.3513, 0.9566], ["O", 0.6854, 0.4638, 0.6917], ["O", 0.4866, 0.0374, 0.6396], ["O", 0.3286, 0.0597, 0.7989], ["O", 0.1045, 0.4655, 0.8548], ["Hf", 0.8173, 0.8111, 0.6661], ["O", 0.1663, 0.191, 0.7539], ["O", 0.7838, 0.8791, 0.9059], ["N", 0.4059, 0.9594, 0.8505], ["O", 0.4026, 0.8271, 0.7387], ["Hf", 0.5019, 0.1228, 0.9368], ["O", 0.7638, 0.105, 0.6344], ["O", 0.7864, 0.7336, 0.851], ["Nb", 0.4104, 0.3103, 0.8829], ["O", 0.0588, 0.2726, 0.8089], ["O", 0.9466, 0.5909, 0.863], ["O", 0.4678, 0.5033, 0.6381]]}, "definitions": "The barrier for holes is the channel's valence edge less the insulator's, and that for electrons is the insulator's conduction edge less the channel's. By our own rule, the glass's valence edge passes over one filled level for every 20 anions, which in oxides usually puts it 0.2 to 0.7 eV under the highest, and with nitrogen can put it further. Its conduction edge passes over up to as many empty levels that are spread over fewer than ten atoms.", "run_times": ["r²SCAN and HSE06 on the channel's crystal (4 atoms): 11 s on 16 vCPUs (Intel Xeon).", "melt, quench and vibrations of the glass with PET-MAD, 6 runs (97 atoms): 1,223 to 1,701 s each on 4 vCPUs (AMD EPYC).", "r²SCAN relaxation of the glass in the DFT code, 6 runs (97 atoms): 277 to 909 s each on 16 vCPUs (Intel Xeon).", "levels of the glass in the DFT code, once with HSE06 and twice with dielectric-dependent PBE0, 6 runs (97 atoms): 410 to 1,026 s each on 16 vCPUs (AMD EPYC, Intel Xeon).", "melt and quench of the insulator on the channel with PET-MAD, 10 runs (283 atoms): 596 to 1,910 s each on 16 vCPUs (AMD EPYC, Intel Xeon).", "r²SCAN relaxation of the stack in the DFT code, 10 runs (373 atoms): 448 to 1,454 s each on 16 vCPUs (Intel Xeon)."]}